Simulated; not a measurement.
{"formula": "SrHfO3", "space_group": "Imma", "property": "Seebeck coefficient against doping and temperature", "of": {"carriers": "holes"}, "method": {"name": "Boltzmann equation at a constant relaxation time, on r²SCAN's bands with spin–orbit coupling", "program": "The DFT code and BoltzTraP2 26.3.1", "known_error": "In our only tests with gaps over 1 eV in r²SCAN, on three oxides and TiCoSb, whose gaps reach 2.2 eV, it fell short of all 14 measured coefficients, typically by a third."}, "notes": ["BoltzTraP2 interpolated the bands from 266 k-points that symmetry leaves distinct, and misses further points near the edges by about 1 meV.", "Each mass is that of one parabolic band with as many holes and the same conductivity or Seebeck coefficient.", "The values without an axis are for grains of all orientations side by side.", "While one sign of carrier conducts, the coefficient depends on how the relaxation time changes with energy, and not on its length. The second set of values has scattering in proportion to the density of states, which in doped crystals missed measurements by more, nearly always falling short, and sometimes had the wrong sign.", "Doping only moves the Fermi level in the static crystal's bands, which is crude at 10²¹ per cm³. Phonon drag and polarons are left out, and whether the crystal can be so doped or so heated isn't calculated.", "The remaining notes are on the crystal's structure and ground state.", "The gap in r²SCAN is typically 20 to 30% too narrow, by our tests."], "caution": "Some of these results are doubtful; see the notes after them.", "structure": {"cell": {"a": 5.791, "b": 8.135, "c": 5.809}, "sites": [["Sr", "4e", 0, 0.25, 0.4912], ["Hf", "4a", 0, 0, 0], ["O", "4e", 0, 0.25, 0.9233], ["O", "8g", 0.25, 0.0417, 0.25]], "relaxed_in": "r²SCAN", "starting_structure": "a calculated one from the Materials Project"}, "values": {"net_doping_per_cm3": [1e+18, 1e+19, 1e+20, 1e+21], "seebeck_coefficient_microvolt_per_K": {"300 K": [733, 535, 342, 173], "600 K": [840, 642, 444, 252], "900 K": [887, 689, 491, 294]}, "seebeck_coefficient_with_scattering_by_density_of_states_microvolt_per_K": {"300 K": [592, 396, 212, 86], "600 K": [746, 548, 353, 178], "900 K": [822, 624, 426, 238]}, "seebeck_coefficient_by_axis_microvolt_per_K": {"a": {"300 K": [716, 518, 325, 160], "600 K": [829, 631, 433, 243], "900 K": [881, 683, 485, 289]}, "b": {"300 K": [793, 595, 402, 219], "600 K": [878, 679, 481, 284], "900 K": [914, 715, 517, 319]}, "c": {"300 K": [727, 529, 335, 163], "600 K": [827, 628, 431, 238], "900 K": [872, 674, 476, 279]}}, "conductivity_over_relaxation_time_1e18_per_ohm_m_s": {"300 K": [0.012, 0.12, 1.2, 11], "600 K": [0.0096, 0.096, 0.95, 9.1], "900 K": [0.0081, 0.081, 0.81, 7.9]}, "conductivity_over_relaxation_time_by_axis_1e18_per_ohm_m_s": {"a": {"300 K": [0.016, 0.16, 1.5, 13], "600 K": [0.011, 0.11, 1.1, 10], "900 K": [0.0089, 0.089, 0.89, 8.6]}, "b": {"300 K": [0.006, 0.06, 0.61, 6.7], "600 K": [0.007, 0.07, 0.7, 7.1], "900 K": [0.0069, 0.069, 0.69, 6.9]}, "c": {"300 K": [0.015, 0.15, 1.5, 13], "600 K": [0.011, 0.11, 1.1, 10], "900 K": [0.0085, 0.085, 0.85, 8.2]}}, "fermi_level_below_the_valence_band_top_eV": {"300 K": [-0.14, -0.08, -0.02, 0.05], "600 K": [-0.36, -0.24, -0.12, 0.0], "900 K": [-0.61, -0.43, -0.25, -0.06]}, "conductivity_mass_in_electron_masses": {"300 K": [2.3, 2.3, 2.3, 2.6], "600 K": [2.9, 3.0, 3.0, 3.1], "900 K": [3.5, 3.5, 3.5, 3.6]}, "seebeck_mass_in_electron_masses": {"300 K": [6.4, 6.4, 6.6, 7.6], "600 K": [7.3, 7.3, 7.3, 7.4], "900 K": [7.0, 7.0, 7.0, 7.0]}, "highest_power_factor_over_relaxation_time_1e10_W_per_m_K2_s": {"300 K": 32, "600 K": 58, "900 K": 68}, "doping_at_that_power_factor_per_cm3": {"300 K": 1e+21, "600 K": 1e+21, "900 K": 1e+21}, "seebeck_coefficient_at_that_power_factor_microvolt_per_K": {"300 K": 173, "600 K": 252, "900 K": 294}, "gap_of_these_bands_eV": 4.58}, "ground_state": {"method": "r²SCAN", "program": "dft", "energy_above_hull_meV_per_atom": 0, "magnetic_order": "none"}, "notes_on_the_results": {"notes": ["The bands have a gap of 4.58 eV, against a gap of 4.62 eV without spin–orbit coupling.", "Within 0.3 eV of their top, the valence bands have maxima at Γ (one valley), at the zone-boundary point k = (0, 1, 0) (one valley, 0.01 eV lower), at a point near k = (0.42, 0.04, 0.54) (2 valleys, 0.06 eV lower), at Γ (one valley, 0.07 eV lower) and further off at other points. Here k is in the reciprocal axes of the conventional cell. Valleys with a barrier of under 15 meV between them count as one.", "The highest power factor is sought among the dopings of 10¹⁷ to 10²¹ per cm³ that give the coefficient the carriers' own sign, and leave the Fermi level within 0.5 eV of the gap. At 300, 600 and 900 K it is still rising at one of those limits."]}, "run_times": {"this_property": ["r²SCAN+SOC single point with band energies, 3 runs (10 atoms, 4×4×4 k-mesh): from 12 s (bands at 58 k-points) to 37 s (bands at 176 k-points) on 16 vCPUs, summing to 61 s.", "BoltzTraP2, band interpolation and Boltzmann transport (10 atoms, 12 bands, 266 irreducible k-points): 8 s on 4 vCPUs (AMD EPYC).", "BoltzTraP2, band interpolation and search for valleys (10 atoms, 12 bands, 266 irreducible k-points): 5 s on 4 vCPUs (AMD EPYC).", "Together these used 17 vCPU-minutes."]}}